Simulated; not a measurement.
{"formula": "C16H10ClNO2", "space_group": "P-1", "property": "relaxed structure and formation energy", "method": {"name": "r²SCAN+rVV10", "program": "dft", "known_error": "On molecular and organic crystals with hydrogen in our tests, none with a Hubbard U, it put 14 formation energies 0.1 eV per atom below their measured enthalpies, and made volumes 5% too small, on average. Its competing phases and elements may have used any of our builds. Put on one zero, their energies agreed within 0.13 meV per atom in nine of ten, but about one magnetic run in fifty ended in another state."}, "notes": ["The hull is built from a list of measured and predicted phases of these elements, in the same method. Most of those were relaxed by a learned potential and then loosely by DFT, which in a few left the potential's cell as it was.", "The formation energy leaves out zero-point energy, which matters with so much hydrogen.", "The cohesive energy is relative to free atoms, and not to free molecules.", "An organic compound can lie far above the hull and still keep, since its bonds change only over high barriers.", "The groups are judged by their atoms' distances, and leave out bonds to metals.", "A label such as C1 counts that element's sites, in the structure's order.", "The formation energy is relative to graphite, H₂ molecules, O₂ molecules, N₂ molecules and Cl₂ molecules.", "Our list of phases has no other structure of this formula, so none was compared.", "In a crystal of molecules, the gap in r²SCAN+rVV10 was typically 35 to 45% narrower than by G₀W₀ in our tests."], "values": {"formation_energy_eV_per_atom": -0.098, "energy_above_hull_meV_per_atom": 278, "cohesive_energy_eV_per_atom": 5.38, "band_gap_eV": 2.68, "gap_is_direct": false, "least_direct_gap_eV": 2.71, "density_g_per_cm3": 1.53, "volume_Å3_per_atom": 10.26, "magnetic_order": "none", "covalent_groups_of_non_metals_per_formula_unit": {"C16H10ClNO2": 1}, "dimensions_of_bonding": 0, "is_polar": false, "nearest_neighbours_Å": {"C–H": 1.08, "C–O": 1.21, "C–N": 1.29, "C–C": 1.37, "C–Cl": 1.73}, "neighbours": {"C1 and C9": "3 C at 1.40 to 1.47 Å", "C2": "2 C at 1.39 and 1.40 Å (121° apart) and 1 Cl at 1.73 Å", "C3, C5, C6, C7, C10, C11, C13, C14, C15 and C16": "1 H at 1.08 to 1.09 Å and 2 C at 1.37 to 1.42 Å (C–C–C 120 to 121°)", "C4": "1 N at 1.29 Å, 1 O at 1.34 Å and 1 C at 1.47 Å", "C8": "2 C at 1.37 and 1.47 Å and 1 N at 1.38 Å", "C12": "2 O at 1.21 and 1.41 Å and 1 C at 1.42 Å", "H1, H2, H3, H4, H5, H6, H7, H8, H9 and H10": "1 C at 1.08 to 1.09 Å", "O1": "2 C at 1.34 and 1.41 Å (121° apart)", "O2": "1 C at 1.21 Å", "N": "2 C at 1.29 and 1.38 Å (118° apart)", "Cl": "1 C at 1.73 Å"}, "lowest_mixture_of_other_formulas": [{"formula": "C", "share_of_atoms": 0.517}, {"formula": "H2O", "space_group": "R-3", "share_of_atoms": 0.2, "formation_energy_eV_per_atom": -1.067, "structure_is_from": "the Materials Project"}, {"formula": "NH4Cl", "space_group": "P-43m", "share_of_atoms": 0.2, "formation_energy_eV_per_atom": -0.706, "structure_is_from": "the Materials Project"}, {"formula": "CH4", "space_group": "I-43m", "share_of_atoms": 0.083, "formation_energy_eV_per_atom": -0.258, "structure_is_from": "the Materials Project"}], "energy_above_that_mixture_meV_per_atom": 278}, "structure": {"cell": {"a": 7.298, "b": 7.86, "c": 12.269, "alpha": 77.51, "beta": 86.72, "gamma": 63.73}, "sites": [["C", "2i", 0.0121, 0.2934, 0.3238], ["C", "2i", 0.0403, 0.6938, 0.5655], ["C", "2i", 0.0845, 0.1686, 0.5238], ["C", "2i", 0.1076, 0.5643, 0.7752], ["C", "2i", 0.1297, 0.7375, 0.0619], ["C", "2i", 0.1448, 0.8035, 0.1557], ["C", "2i", 0.1933, 0.1361, 0.3059], ["C", "2i", 0.2353, 0.4763, 0.9549], ["C", "2i", 0.2522, 0.5441, 0.0548], ["C", "2i", 0.2639, 0.0157, 0.5036], ["C", "2i", 0.2832, 0.6773, 0.2431], ["C", "2i", 0.314, 0.227, 0.8495], ["C", "2i", 0.319, -0.0007, 0.3945], ["C", "2i", 0.3298, 0.2842, 0.9493], ["C", "2i", 0.3911, 0.4182, 0.1436], ["C", "2i", 0.405, 0.485, 0.2369], ["H", "2i", 0.0214, 0.8336, -0.0062], ["H", "2i", 0.0406, 0.1824, 0.6085], ["H", "2i", 0.0469, 0.9526, 0.1614], ["H", "2i", 0.2363, 0.1259, 0.2208], ["H", "2i", 0.2963, 0.7279, 0.3162], ["H", "2i", 0.3617, 0.9103, 0.5736], ["H", "2i", 0.42, 0.17, 0.0185], ["H", "2i", 0.4615, 0.8832, 0.3778], ["H", "2i", 0.4904, 0.2689, 0.1399], ["H", "2i", 0.5129, 0.3872, 0.3053], ["O", "2i", 0.1951, 0.3802, 0.762], ["O", "2i", 0.3877, 0.0658, 0.8295], ["N", "2i", 0.1199, 0.6179, 0.8656], ["Cl", "2i", 0.2704, 0.5165, 0.5333]], "relaxed_in": "r²SCAN+rVV10", "before_relaxation": {"source": "a measured one from the Crystallography Open Database", "space_group": "P-1", "cell": {"a": 7.454, "b": 7.985, "c": 12.337, "alpha": 78.04, "beta": 87.32, "gamma": 63.03}, "sites": [["C", "2i", 0.0117, 0.2958, 0.3244], ["C", "2i", 0.0421, 0.6925, 0.5662], ["C", "2i", 0.0806, 0.1712, 0.5229], ["C", "2i", 0.1082, 0.5635, 0.7751], ["C", "2i", 0.1344, 0.7339, 0.0609], ["C", "2i", 0.1499, 0.799, 0.1543], ["C", "2i", 0.1922, 0.1403, 0.3074], ["C", "2i", 0.2376, 0.4736, 0.954], ["C", "2i", 0.2549, 0.542, 0.0539], ["C", "2i", 0.259, 0.0201, 0.5037], ["C", "2i", 0.2856, 0.6741, 0.2417], ["C", "2i", 0.3114, 0.2283, 0.8481], ["C", "2i", 0.3153, 0.0043, 0.396], ["C", "2i", 0.3286, 0.2853, 0.948], ["C", "2i", 0.3914, 0.4174, 0.1427], ["C", "2i", 0.4054, 0.4832, 0.2357], ["H", "2i", 0.0412, 0.8202, 0.0012], ["H", "2i", 0.0423, 0.1815, 0.5967], ["H", "2i", 0.0675, 0.9295, 0.1582], ["H", "2i", 0.2306, 0.128, 0.2338], ["H", "2i", 0.2966, 0.7188, 0.3055], ["H", "2i", 0.3435, 0.9267, 0.5646], ["H", "2i", 0.4043, 0.1904, 0.0108], ["H", "2i", 0.438, 0.9004, 0.3831], ["H", "2i", 0.4749, 0.287, 0.1391], ["H", "2i", 0.4976, 0.3973, 0.2958], ["O", "2i", 0.193, 0.379, 0.7616], ["O", "2i", 0.3846, 0.0683, 0.8291], ["N", "2i", 0.1224, 0.6166, 0.864], ["Cl", "2i", 0.2717, 0.5155, 0.5357]]}}, "measured": ["Measured at 100 K: a = 7.454 Å, b = 7.985 Å, c = 12.337 Å, α = 78.04°, β = 87.32° and γ = 63.03° (Song et al., Organic letters, 2017; COD 1545396). The relaxed volume is 3.7% smaller. In the measured cell, the relaxed fractional coordinates put every atom but H within 0.05 Å of its measured place, and every H within 0.19 Å. A measured place of H is often rough, above all where it was found with X-rays, which hardly see H and put it too near the atom that it is bonded to."], "notes_on_the_results": {"notes": ["DFT reaches this structure both by itself and after a learned potential has taken the relaxation's first steps. No distortion of lower symmetry was looked for, except any that an order of spins or orbitals brings, so the crystal may be unstable against one.", "The strongest bonds, judged by their lengths, form separate C₁₆H₁₀O₂NCl groups, and the shortest contact between those is H–H at 2.16 Å. Between atoms other than H it is C–C at 3.27 Å.", "No moments survive from a start with parallel spins.", "The band gap is indirect, from the zone-boundary point k = (0.5, 0, 0) to the zone-boundary point k = (0.5, 0, −0.5). At their nearest, the two edges' k-points lie 0.26 Å⁻¹ apart. The least direct gap lies at the zone-boundary point k = (0.5, 0, −0.5). Here k is in the reciprocal axes of the conventional cell."]}, "run_times": {"relaxation_and_ground_state": ["The learned potential PET-MAD, first guess at the structure, which DFT may not use (60 atoms): 50 s on 4 vCPUs (AMD EPYC).", "r²SCAN+rVV10 single point, 2 runs (60 atoms, 18 k-points, spin-polarised): 12 to 15 s each on 16 vCPUs (AMD EPYC).", "r²SCAN+rVV10 relaxation, 4 runs (60 atoms): from 10 s (18 k-points, 2 steps) to 39 s (18 k-points, 15 steps) on 16 vCPUs (AMD EPYC), summing to 98 s.", "r²SCAN+rVV10 single point with band energies, 2 runs (60 atoms, 18 k-points): 11 s (bands at 45 k-points) and 27 s (bands at 96 k-points) on 16 vCPUs (AMD EPYC).", "Together these used 47 vCPU-minutes."]}}